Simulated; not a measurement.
{"formula": "CaAu3Zn2", "space_group": "Cmcm", "property": "Bader charges", "method": {"name": "r²SCAN, with Bader's analysis of the density", "program": "our DFT code", "known_error": "In our tests on over 100 crystals, our DFT code's and VASP's mean charges of an element differed by 0.01 e in the median, and by about 0.3 e at most, in perchlorates, where our DFT code's match a calculation with all the electrons."}, "notes": ["Sites are numbered by element in the order of the structure's list, and are given only where an element's atoms differ by 0.05 e or more.", "A Bader charge is not an oxidation state: in a salt it's usually smaller, and in an alloy it also counts how the atoms share the space.", "Our own script averages the atoms' charges, and gives any maximum of the density on a bond between two like atoms of a non-metal or metalloid to those atoms.", "Electrons between the atoms, as in an electride, count as an atom's unless the density has a maximum there.", "The values leave out spin–orbit coupling."], "structure": {"cell": {"a": 10.244, "b": 8.955, "c": 5.25}, "sites": [["Ca", "4c", 0, 0.2043, 0.25], ["Au", "4c", 0, 0.5581, 0.25], ["Au", "8g", 0.1871, 0.778, 0.25], ["Zn", "8e", 0.2765, 0, 0]], "relaxed_in": "r²SCAN", "starting_structure": "a calculated one from the Alexandria database"}, "values": {"mean_charges_e": {"Ca": 1.51, "Au": -0.76, "Zn": 0.39}, "charges_of_unlike_sites_e": {"Au1": -0.66, "Au2": -0.81}, "mean_basin_volumes_Å3": {"Ca": 15.4, "Au": 25.4, "Zn": 14.4}}, "ground_state": {"method": "r²SCAN", "program": "our DFT code", "energy_above_hull_meV_per_atom": 33, "magnetic_order": "none"}, "repeats": [{"of": "Bader's analysis", "report": ["The program critic2 divided VASP's r²SCAN density of our DFT code's structure among the atoms by Bader's method.", "Bader charges, in e, as each element's mean: Ca +1.50, Au −0.76 and Zn +0.39.", "Where an element's atoms differ, their charges by site are: Au1 −0.66 and Au2 −0.81."]}], "run_times": {"this_property": ["Our DFT code, r²SCAN single point with Bader charges (12 atoms, 360 k-points): 46 s on 4 vCPUs (AMD EPYC)."]}}